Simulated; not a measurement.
{"material": "amorphous Ta₅₄Nb₂₇Ge₁₉ oxide", "family": "optical oxide films and glasses", "design": {"base": "Ta", "second": "Nb", "second_percent": 27, "third": "Ge", "third_percent": 19, "fourth": null, "fourth_percent": 0}, "nominal_atomic_percent": {"Ge": 5.58, "Nb": 7.93, "O": 70.63, "Ta": 15.86}, "method": "One cell of this glass, which learned potentials quenched from the melt and DFT then relaxed. One cell's values scatter about the glass's. Springs kept the hot anions from pairing. So fast a quench leaves more disorder than a real glass has, and the composition may really crystallise or unmix. VASP then calculated the cells in r²SCAN+rVV10 at one k-point, without spin. A cell counts as relaxed if no force is over 0.15 eV/Å. A learned potential proposes how the ions follow a strain or a field, and directions in which it slides are pinned. That can leave one cell's modulus a fifth too high. The moduli are Voigt's averages, an upper bound. Neighbours are counted within 1.32 times the cation's usual distance to its three nearest anions, and their means are over the cations. The mean bond length averages each kind of bond's median. The formation energy is from the elements' crystals and molecules, whose runs had their own cutoff and k-meshes, with no correction. The electrons' responses are plain r²SCAN's. The spectrum is of independent electrons on a finer mesh, with the empty bands raised by HSE06's shift. Tauc's line is fitted where α is 30,000 to 200,000 per cm, and no gap is given where it ends well below the cells' lowest transitions. The index is at 633 nm, from ε∞ in a finite field, with that spectrum's dispersion.", "check_against_measurements": {"summary": "Against measurements on dense films and bulk glasses of oxides and oxynitrides, this method's mean error, and its root-mean-square error in a change, were: density 1% low and 5% (45 cases); Young's modulus 18% low and 21% (29 cases); index 1% high and 3% (34 cases); dielectric constant κ 3% low and 37% (76 cases); Tauc gap 13% low and 23% (31 cases, and 1 with no value). Over amorphous materials of all sorts, they were 1% high and 2% for 50 bond lengths, and 1% high and 13% for 53 coordination numbers. No formation energy or thermal conductivity was compared.", "properties": {"density": {"bar": "met", "least_change_taken_as_resolved": "12%"}, "Young's modulus": {"bar": "missed, with an error in a change of 21% (23% among films), against a bar of 11% and 64% for predicting no change", "least_change_taken_as_resolved": "26%"}, "refractive index": {"bar": "missed, with an error in a change of 4.1% among films, against a bar of 3.5% and 19% for predicting no change", "least_change_taken_as_resolved": "7%"}, "dielectric constant κ": {"bar": "missed, with an error in a change of 37% (45% among films), against a bar of 15% and 90% for predicting no change", "least_change_taken_as_resolved": "57%"}, "Tauc gap": {"bar": "missed, with an error in a change of 23%, against a bar of 9% and 39% for predicting no change", "least_change_taken_as_resolved": "26%"}, "mean bond length": {"bar": "missed, with an error in a change of 2.7% among films, against a bar of 2% and 22% for predicting no change", "least_change_taken_as_resolved": "4%"}, "mean coordination number": {"bar": "missed, with an error in a change of 13% (15% among films), against a bar of 10% and 69% for predicting no change", "least_change_taken_as_resolved": "17%"}}}, "atoms_in_the_cell": {"Ge": 6, "Nb": 8, "O": 72, "Ta": 16}, "density_g_per_cm3": 5.739, "youngs_modulus_gpa": 62.952, "mean_coordination": 5.167, "mean_bond_length_angstrom": 1.908, "formation_energy_ev_per_atom": -2.732, "bulk_modulus_gpa": 41.009, "shear_modulus_gpa": 25.299, "failures": [], "structure_from_the_learned_potential": {"cubic_cell_side_angstrom": 11.561, "positions_angstrom": {"Ge": [[0.32, 4.183, 3.004], [10.26, 7.585, 0.175], [7.239, 2.299, 7.668], [5.59, 2.176, 10.125], [0.192, 10.845, 3.349], [9.241, 4.575, 9.163]], "Nb": [[8.524, 4.945, 0.896], [6.119, 4.427, 5.335], [2.807, 3.367, 10.842], [4.264, 6.981, 4.452], [5.099, 11.075, 0.426], [11.526, 1.557, 0.696], [11.182, 4.46, 6.483], [0.021, 8.288, 6.346]], "O": [[4.902, 5.763, 2.92], [9.419, 4.336, 10.873], [9.185, 7.337, 4.693], [11.369, 3.295, 1.585], [4.484, 1.089, 10.956], [11.22, 0.761, 7.594], [7.907, 3.605, 8.611], [10.916, 9.981, 6.125], [10.94, 8.056, 1.696], [7.617, 7.844, 7.084], [8.598, 3.15, 1.618], [7.088, 6.196, 4.95], [1.319, 9.705, 2.784], [4.431, 5.23, 5.339], [5.967, 1.517, 8.572], [5.112, 3.236, 3.858], [6.049, 6.27, 10.021], [3.762, 7.099, 10.913], [2.735, 1.323, 6.635], [8.307, 0.427, 2.271], [7.028, 2.59, 10.989], [8.733, 6.771, 0.353], [3.315, 7.397, 6.07], [3.582, 1.156, 4.119], [7.615, 9.312, 3.486], [0.449, 6.018, 6.456], [2.218, 6.672, 8.8], [0.834, 2.868, 6.303], [0.343, 7.878, 4.544], [1.735, 2.075, 0.153], [1.968, 4.945, 10.956], [2.038, 11.561, 8.903], [0.054, 0.672, 2.263], [1.891, 7.545, 0.982], [0.884, 0.289, 4.659], [6.701, 0.468, 4.399], [1.798, 2.787, 9.166], [10.757, 4.311, 4.382], [5.02, 7.48, 8.092], [7.583, 4.079, 4.037], [8.265, 10.051, 5.754], [9.323, 4.879, 6.199], [2.905, 7.607, 3.419], [6.292, 5.098, 7.184], [1.593, 3.145, 3.692], [1.263, 8.752, 10.214], [4.976, 11.364, 2.259], [10.314, 7.817, 7.659], [11.434, 6.538, 10.947], [3.841, 3.732, 1.021], [9.493, 0.6, 5.06], [9.131, 10.247, 8.273], [10.73, 4.185, 8.334], [8.487, 1.149, 7.467], [6.652, 4.925, 1.014], [9.845, 8.747, 10.48], [8.618, 6.22, 8.922], [9.768, 1.411, 11.536], [9.382, 5.5, 2.515], [5.488, 9.28, 11.556], [10.159, 10.231, 3.428], [6.844, 0.079, 0.103], [5.618, 8.237, 4.797], [6.136, 2.202, 1.911], [3.757, 9.215, 9.223], [6.448, 2.752, 6.186], [3.153, 10.589, 0.161], [4.46, 3.513, 9.917], [7.113, 8.447, 9.458], [1.543, 8.94, 7.243], [0.86, 5.782, 2.729], [0.434, 11.423, 11.227]], "Ta": [[1.988, 1.747, 4.892], [1.386, 1.481, 7.93], [8.904, 5.424, 4.375], [7.568, 8.275, 5.146], [9.68, 11.423, 6.786], [6.722, 6.496, 8.278], [5.399, 1.271, 3.438], [1.026, 7.733, 2.705], [3.079, 7.957, 7.847], [5.277, 4.153, 2.075], [8.931, 8.528, 8.851], [1.838, 10.492, 10.462], [8.443, 10.975, 3.881], [8.019, 1.578, 0.778], [1.753, 6.918, 10.811], [5.142, 8.043, 10.156]]}}, "structure_relaxed_by_dft": {"cubic_cell_side_angstrom": 11.478, "positions_angstrom": {"Ge": [[0.169, 4.196, 2.873], [10.081, 7.622, 0.073], [7.398, 2.612, 7.576], [5.669, 1.992, 9.977], [0.173, 10.842, 3.483], [9.305, 4.849, 9.144]], "Nb": [[8.511, 4.83, 0.88], [5.796, 4.331, 5.289], [2.897, 3.44, 10.984], [4.032, 6.794, 4.431], [5.212, 10.722, 0.406], [0.11, 1.443, 0.61], [11.136, 4.527, 6.411], [11.47, 8.41, 6.292]], "O": [[5.068, 5.602, 3.161], [9.415, 4.267, 10.767], [8.861, 7.072, 4.405], [11.306, 3.199, 1.468], [4.736, 0.655, 10.606], [11.433, 0.959, 7.756], [7.772, 4.184, 8.424], [10.903, 10.186, 6.226], [10.76, 8.202, 1.574], [7.427, 7.596, 7.081], [8.556, 3.025, 1.559], [6.917, 5.897, 5.34], [1.313, 9.683, 2.949], [4.026, 5.06, 5.349], [6.054, 1.761, 8.295], [5.005, 3.028, 3.938], [6.176, 6.164, 9.874], [3.707, 6.94, 10.741], [2.961, 1.683, 6.439], [8.209, 0.451, 2.493], [7.152, 2.291, 10.825], [8.647, 6.686, 0.406], [3.169, 7.385, 6.018], [3.379, 1.052, 3.861], [7.483, 9.189, 3.435], [0.409, 6.124, 6.311], [2.085, 6.524, 8.716], [0.894, 3.0, 6.268], [0.105, 7.971, 4.475], [1.981, 2.049, 0.293], [1.873, 4.942, 11.092], [2.432, 0.101, 8.668], [0.168, 0.545, 2.152], [1.788, 7.632, 0.934], [0.743, 0.554, 4.694], [6.443, 0.297, 4.506], [2.006, 2.89, 9.201], [10.607, 4.177, 4.347], [4.942, 7.18, 8.02], [7.243, 4.194, 3.643], [7.967, 9.71, 5.776], [9.229, 4.794, 6.149], [2.724, 7.372, 3.33], [5.651, 4.67, 7.244], [1.579, 3.328, 3.583], [1.326, 8.728, 10.024], [4.953, 11.084, 2.215], [10.06, 7.96, 7.385], [11.255, 6.575, 10.755], [3.922, 3.806, 1.191], [9.134, 0.578, 5.383], [8.986, 10.391, 8.191], [10.735, 4.378, 8.288], [8.865, 1.721, 7.791], [6.629, 4.816, 0.9], [9.587, 8.722, 10.275], [8.588, 6.439, 8.925], [9.789, 1.178, 0.038], [9.452, 5.259, 2.48], [5.49, 8.903, 0.114], [10.039, 10.283, 3.621], [6.984, 11.265, 0.252], [5.445, 8.029, 4.703], [6.064, 2.069, 1.903], [3.818, 9.114, 9.124], [6.91, 2.868, 5.93], [3.217, 10.371, 0.127], [4.569, 3.361, 10.084], [6.883, 8.719, 9.336], [1.536, 8.917, 7.269], [0.613, 5.842, 2.631], [0.703, 11.472, 10.872]], "Ta": [[1.989, 1.934, 4.774], [1.717, 1.654, 7.882], [8.74, 5.186, 4.309], [7.34, 8.087, 5.054], [9.82, 0.179, 7.064], [6.629, 6.052, 8.043], [5.252, 1.084, 3.383], [0.863, 7.762, 2.639], [3.016, 7.821, 7.828], [5.467, 4.035, 2.178], [8.623, 8.574, 8.65], [2.103, 10.406, 10.174], [8.244, 10.828, 4.069], [8.055, 1.372, 0.821], [1.7, 6.868, 10.723], [5.181, 7.839, 10.022]]}}, "run_times": ["melt and quench on the learned potential PET-MAD-S 1.6 (with VASP's single points, to correct its pressure), 6 runs (99 to 102 atoms): 5,287 to 7,242 s each on 4 vCPUs (AMD EPYC, Intel Xeon).", "r²SCAN+rVV10 relaxation in VASP, 6 runs (99 to 102 atoms): 1,260 to 2,923 s each on 16 vCPUs (AMD EPYC, Intel Xeon).", "r²SCAN response to a field in VASP, 4 runs (99 to 102 atoms): 1,700 to 4,323 s each on 16 vCPUs (AMD EPYC, Intel Xeon).", "r²SCAN+rVV10 force constants in VASP, 4 runs (99 to 102 atoms): 897 to 1,540 s each on 16 vCPUs (AMD EPYC, Intel Xeon).", "r²SCAN+rVV10 elastic constants in VASP, 6 runs (99 to 102 atoms): 1,774 to 3,411 s each on 16 vCPUs (AMD EPYC, Intel Xeon).", "HSE06 levels in VASP, 4 runs (99 to 102 atoms): 260 to 507 s each on 16 vCPUs (AMD EPYC, Intel Xeon).", "r²SCAN optical spectrum in VASP, 4 runs (99 to 102 atoms): 725 to 919 s each on 16 vCPUs (AMD EPYC, Intel Xeon)."]}